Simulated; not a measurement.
{"formula": "AuScS2", "space_group": "R-3m", "property": "relaxed structure and formation energy", "method": {"name": "r²SCAN", "program": "our DFT code", "known_error": "On compounds other than oxides and halides in our tests, it missed measured formation enthalpies by 0.06 eV per atom and volumes by 1.6% on average. Its competing phases and elements may have used any of our builds. Put on one zero, their energies agreed within 0.13 meV per atom in nine of ten, but about one magnetic run in fifty ended in another state."}, "notes": ["A learned potential took the relaxation's first steps, and DFT finished it. No distortion of lower symmetry was looked for, except any that an order of spins or orbitals brings, so the crystal may be unstable against one.", "The values with spin–orbit coupling rest on a further run, with no atom moved. All the others leave it out. In our tests on six compounds, our DFT code and VASP differed by 0.01 eV per atom on average in the coupling's effect on the formation energy.", "The hull is built from a list of measured and predicted phases of these elements, in the same method. Most of those were relaxed by a learned potential and then loosely by DFT, which in a few left the potential's cell as it was.", "In our tests the cohesive energies of 22 transition metals missed by 0.4 eV per atom on average, and a compound carries its elements' errors in proportion.", "The formation energy is relative to fcc Au, hcp Sc (ferromagnetic in r²SCAN, unlike the real metal; the moments lower that metal by about 40 meV per Sc atom) and orthorhombic S₈.", "The gap in r²SCAN is typically 20 to 30% too narrow, by our tests.", "With spin–orbit coupling a gap in r²SCAN is usually too narrow, so it needn't be nearer the real one than the gap without."], "structure": {"cell": {"a": 3.793, "c": 21.913}, "sites": [["Au", "3a", 0, 0, 0], ["Sc", "3b", 0, 0, 0.5], ["S", "6c", 0, 0, 0.1044]], "relaxed_in": "r²SCAN", "before_relaxation": {"source": "a calculated one, made by putting other elements into a structure from the Materials Project or the Crystallography Open Database and relaxing it with the learned potential PET-OMat", "space_group": "R-3m", "cell": {"a": 3.832, "c": 21.915}, "sites": [["Au", "3a", 0, 0, 0], ["Sc", "3b", 0, 0, 0.5], ["S", "6c", 0, 0, 0.1048]]}}, "values": {"formation_energy_eV_per_atom": -1.391, "energy_above_hull_meV_per_atom": 24, "cohesive_energy_eV_per_atom": 4.73, "band_gap_eV": 1.41, "gap_is_direct": false, "least_direct_gap_eV": 2.2, "density_g_per_cm3": 5.59, "volume_Å3_per_atom": 22.75, "magnetic_order": "none", "formation_energy_with_spin_orbit_eV_per_atom": -1.379, "band_gap_with_spin_orbit_eV": 1.27, "least_direct_gap_with_spin_orbit_eV": 2.06, "dimensions_of_bonding": 3, "is_polar": false, "nearest_neighbours_Å": {"Au–S": 2.29, "Sc–S": 2.58}, "neighbours": {"Au": "2 S at 2.29 Å (180° apart)", "Sc": "6 S at 2.58 Å [ScS₆ octahedron, angles 85 to 95°]", "S": "1 Au at 2.29 Å and 3 Sc at 2.58 Å"}, "shortest_distances_of_other_pairs_Å": {"Au–Au": 3.79, "Sc–Sc": 3.79}, "lowest_mixture_of_other_formulas": [{"formula": "Sc2S3", "space_group": "Fddd", "share_of_atoms": 0.625, "formation_energy_eV_per_atom": -2.197, "structure_is_from": "the Materials Project"}, {"formula": "Au2S", "space_group": "Pn-3m", "share_of_atoms": 0.375, "formation_energy_eV_per_atom": -0.112, "structure_is_from": "the Materials Project"}], "energy_above_that_mixture_meV_per_atom": 24}, "repeats": [{"of": "relaxation and ground state", "report": ["VASP relaxed AuScS₂ again in r²SCAN, from our DFT code's structure but with its own starting spins, with VASP's own PAW files and energies of the elements. Our DFT code's values are in brackets.", "It has space group R-3m, with a = 3.792 Å (3.793 Å), c = 21.913 Å (21.913 Å).", "Formation energy: −1.395 eV per atom (−1.391).", "Volume: 22.74 Å³ per atom (22.75).", "Gap: 1.42 eV (1.41)."], "run_times": {"this_calculation": ["The learned potential PET-OMat, finite-difference Hessian to precondition DFT's relaxation (4 atoms): 11 s on 4 vCPUs (Intel Xeon)."]}}], "notes_on_the_results": {"notes": ["Through its 6 S, Sc shares edges with 6 Sc. That count leaves out Au.", "Another structure of this formula, one built by analogy with a form of AgScS₂, in space group R3m, lies 138 meV per atom above the crystal.", "No moments survive from a start with parallel spins.", "The band gap is indirect, from the zone-boundary point k = (0, 0, 1.5) to Γ. The least direct gap lies at the zone-boundary point k = (0, 0, 1.5). Here k is in the reciprocal axes of the conventional cell."]}, "run_times": {"relaxation_and_ground_state": ["The learned potential PET-MAD, first guess at the structure, which DFT may not use (4 atoms): 12 s on 4 vCPUs (AMD EPYC).", "Our DFT code, r²SCAN single point, 3 runs (4 atoms): from 4 s (81 k-points) to 7 s (108 k-points, spin-polarised) on 4 vCPUs (AMD EPYC), summing to 17 s.", "Our DFT code, r²SCAN relaxation (4 atoms, 108 k-points, 5 steps): 8 s on 4 vCPUs (AMD EPYC).", "Our DFT code, r²SCAN single point with band energies, 3 runs (4 atoms, 108 k-points): from 5 s (bands at 25 k-points) to 7 s (bands at 94 k-points) on 4 vCPUs (AMD EPYC), summing to 17 s.", "Our DFT code, r²SCAN+SOC single point with band energies (4 atoms, 81 k-points, bands at 8 k-points): 6 s on 4 vCPUs (AMD EPYC).", "Our DFT code, r²SCAN+SOC single point with band energies (4 atoms, 81 k-points, with a search for the band edges over many further k-points): 6 s on 16 vCPUs (AMD EPYC).", "Together these used 5.6 vCPU-minutes."]}}